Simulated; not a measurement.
{"formula": "BaV2SiO8", "space_group": "P-3", "property": "infrared spectrum", "method": {"name": "r²SCAN, from the harmonic vibrations at Γ and the Born charges", "program": "dft", "known_error": "In our tests of r²SCAN on 200 measured infrared and Raman lines of 41 crystals, half of the frequencies were within 1.6% and nine in ten within 7%, soft ones worst, but no intensity was compared with a measurement."}, "notes": ["By symmetry, the optical modes are 5Ag + 5Eg, seen in Raman spectra alone; and 6Au + 6Eu, seen in infrared spectra alone.", "Only a few kinds of bond are examined in naming a mode's motion, so it may also stretch others.", "The lines are at their harmonic, transverse frequencies. Stability away from Γ wasn't calculated. Intensities are areas, averaged over directions and for a mole of the formula as it's written. A relative one has the largest as 100, and is null where symmetry forbids the line. Brackets give the direction of the field that is absorbed. Only the main shares of the kinetic energy are given.", "The remaining notes are on the crystal's structure and ground state.", "In our tests on thirteen oxides of pentavalent V, the gap in r²SCAN was from 13% narrower than the measured one to 30% wider, and more often wider."], "values": {"infrared_active_lines": 12, "strongest_line_cm-1": 852, "its_intensity_km_per_mol": 4661, "total_intensity_km_per_mol": 12824, "highest_polar_longitudinal_frequency_cm-1": 1008, "lines": [{"frequency_cm-1": 84, "symmetry": "Eu (⊥ c)", "relative_intensity": 3, "raman_active": false, "kinetic_energy": "Ba 65%, O 19%"}, {"frequency_cm-1": 108, "symmetry": "Eg", "relative_intensity": null, "raman_active": true, "kinetic_energy": "O 82%, V 18%"}, {"frequency_cm-1": 134, "symmetry": "Au (∥ c)", "relative_intensity": 3, "raman_active": false, "kinetic_energy": "Ba 65%, O 21%"}, {"frequency_cm-1": 153, "symmetry": "Ag", "relative_intensity": null, "raman_active": true, "kinetic_energy": "O 72%, V 28%"}, {"frequency_cm-1": 214, "symmetry": "Eu (⊥ c)", "relative_intensity": 0, "raman_active": false, "kinetic_energy": "O 98%"}, {"frequency_cm-1": 230, "symmetry": "Eg", "relative_intensity": null, "raman_active": true, "kinetic_energy": "O 80%, V 20%"}, {"frequency_cm-1": 273, "symmetry": "Au (∥ c)", "relative_intensity": 0, "raman_active": false, "kinetic_energy": "O 87%"}, {"frequency_cm-1": 279, "symmetry": "Ag", "relative_intensity": null, "raman_active": true, "kinetic_energy": "O 58%, V 42%"}, {"frequency_cm-1": 334, "symmetry": "Eu (⊥ c)", "relative_intensity": 7, "raman_active": false, "kinetic_energy": "O 87%"}, {"frequency_cm-1": 350, "symmetry": "Au (∥ c)", "relative_intensity": 0, "raman_active": false, "kinetic_energy": "O 68%, V 24%"}, {"frequency_cm-1": 404, "symmetry": "Eu (⊥ c)", "relative_intensity": 62, "raman_active": false, "kinetic_energy": "O 53%, Si 30%, V 16%"}, {"frequency_cm-1": 415, "symmetry": "Eg", "relative_intensity": null, "raman_active": true, "kinetic_energy": "O 75%, V 25%"}, {"frequency_cm-1": 460, "symmetry": "Eg", "relative_intensity": null, "raman_active": true, "kinetic_energy": "O 92%"}, {"frequency_cm-1": 467, "symmetry": "Ag", "relative_intensity": null, "raman_active": true, "kinetic_energy": "O 99%"}, {"frequency_cm-1": 542, "symmetry": "Eu (⊥ c)", "relative_intensity": 29, "raman_active": false, "kinetic_energy": "Si 46%, O 35%, V 19%"}, {"frequency_cm-1": 586, "symmetry": "Au (∥ c)", "relative_intensity": 28, "raman_active": false, "kinetic_energy": "Si 71%, O 27%"}, {"frequency_cm-1": 769, "symmetry": "Eg", "relative_intensity": null, "raman_active": true, "kinetic_energy": "O 70%, V 30%", "motion": "stretches V–O"}, {"frequency_cm-1": 852, "symmetry": "Eu (⊥ c)", "relative_intensity": 100, "raman_active": false, "kinetic_energy": "O 75%, V 24%", "motion": "stretches V–O"}, {"frequency_cm-1": 883, "symmetry": "Au (∥ c)", "relative_intensity": 39, "raman_active": false, "kinetic_energy": "O 71%, V 29%", "motion": "stretches V–O"}, {"frequency_cm-1": 945, "symmetry": "Ag", "relative_intensity": null, "raman_active": true, "kinetic_energy": "O 80%, V 20%", "motion": "stretches V–O"}, {"frequency_cm-1": 966, "symmetry": "Au (∥ c)", "relative_intensity": 3, "raman_active": false, "kinetic_energy": "O 94%", "motion": "stretches V–O"}, {"frequency_cm-1": 1006, "symmetry": "Ag", "relative_intensity": null, "raman_active": true, "kinetic_energy": "O 91%", "motion": "stretches V–O"}]}, "structure": {"cell": {"a": 5.181, "c": 7.133}, "sites": [["Ba", "1a", 0, 0, 0], ["V", "2d", "1/3", "2/3", 0.285], ["Si", "1b", 0, 0, 0.5], ["O", "2d", "1/3", "2/3", 0.0532], ["O", "6g", 0.0841, 0.3065, 0.3522]], "relaxed_in": "r²SCAN", "starting_structure": "a calculated one from the Alexandria database"}, "ground_state": {"method": "r²SCAN", "program": "dft", "energy_above_hull_meV_per_atom": 36, "magnetic_order": "none"}, "notes_on_the_results": {"notes": ["The Born charges, as means over directions and each element's atoms, are 2.72 for Ba, 3.66 for V, 5.62 for Si and −1.96 for O. A line's dipole needn't follow from the mean Born charges, since their principal values run from −3.90 to −0.94 for O."]}, "run_times": {"this_property": ["r²SCAN DFPT Γ-point phonons, permittivity and Born charges with their ground state (12 atoms, 72 k-points, further k-points of its own for the field's response): 22 s on 16 vCPUs (Intel Xeon)."]}}